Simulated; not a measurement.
{"series": "CF3C(O)2CHC(CF3)O* → hfac* + O* (hfac is hexafluoroacetylacetonate, C5HO2F6), on the clean faces of conductors", "what_changes": "the face", "about": "These values are gathered from the members' own records, and the series may have further members that aren't given here. A pair of members is compared in the methods that have both. The methods disagree on it if two put it in opposite orders, each by more than any stated margin, and it's otherwise too close to tell if one is within that margin. Signs are counted likewise. A percentage is null where the mean size is within the margin. Agreement between methods doesn't show that they're right.", "quantities": [{"quantity": "the reaction's energy, in eV", "methods_and_checks": ["Plane-wave PAW DFT. rev-vdW-DF2 made the structures and vibrations, from starts that learned potentials proposed, and r²SCAN+rVV10, optB88-vdW and RPBE are single points on those structures. optB88-vdW is close kin to rev-vdW-DF2, so their agreement shows little, and RPBE has no dispersion, so it binds large fragments too weakly. A star marks what is adsorbed. Each fragment is alone in its cell on a clean face, where a film that grows is crowded and rough. Energies are electronic, with no zero-point energy unless they say so. Against 9 binding energies of H, O and small molecules on Ru, Rh and Ir, derived from measurements, the mean absolute error was 0.33 eV (29% of the mean size) in rev-vdW-DF2, 0.49 (43%) in r²SCAN+rVV10, 0.33 (29%) in optB88-vdW and 0.29 (25%) in RPBE. In rev-vdW-DF2, all of them were too strong. RPBE's error is mostly that of NH₃ and two alkanes, which it binds too weakly or not at all. In rev-vdW-DF2, 7 differences between them of over 0.2 eV (0.61 on average) were 25% off, and 100% had the right sign. So rev-vdW-DF2 missed our pass mark (0.2 eV and 25%, with differences under 50% off and 85% right in sign). Trends between faces are barely tested. No measured case had a halogen, a precursor or a large ligand, or was on Mo or a compound."], "members": [{"member": "Cu(111)", "rev-vdW-DF2": 0.1, "r²SCAN+rVV10": 0.22, "optB88-vdW": 0.09, "RPBE": -0.34}, {"member": "Ir(100)", "rev-vdW-DF2": -0.6, "r²SCAN+rVV10": -0.59, "optB88-vdW": -0.61, "RPBE": -0.72}, {"member": "Ir(111)", "rev-vdW-DF2": -0.19, "r²SCAN+rVV10": -0.27, "optB88-vdW": -0.14, "RPBE": 0.21}, {"member": "Ir(211)", "rev-vdW-DF2": -1.03, "r²SCAN+rVV10": -1.04, "optB88-vdW": -1.05, "RPBE": -1.26}, {"member": "Rh(100)", "rev-vdW-DF2": -0.67, "r²SCAN+rVV10": -0.71, "optB88-vdW": -0.66, "RPBE": -0.69}, {"member": "Rh(111)", "rev-vdW-DF2": -0.81, "r²SCAN+rVV10": -0.87, "optB88-vdW": -0.79, "RPBE": -0.65}, {"member": "Rh(211)", "rev-vdW-DF2": -0.83, "r²SCAN+rVV10": -0.7, "optB88-vdW": -0.87, "RPBE": -1.1}, {"member": "Ru(0001)", "rev-vdW-DF2": -1.22, "r²SCAN+rVV10": -1.33, "optB88-vdW": -1.18, "RPBE": -0.98}], "agreement": {"margin": 0.05, "all methods but RPBE": {"on_each_member's_sign": {"agree": 8, "disagree": 0}, "on_each_pair's_order": {"agree": 25, "disagree": 1, "too_close_to_tell": 2}}, "all methods": {"on_each_member's_sign": {"agree": 6, "disagree": 2}, "on_each_pair's_order": {"agree": 20, "disagree": 5, "too_close_to_tell": 3}}, "r²SCAN+rVV10 against rev-vdW-DF2": {"on_each_member's_sign": {"agree": 8, "disagree": 0}, "on_each_pair's_order": {"agree": 26, "disagree": 0, "too_close_to_tell": 2}, "mean_difference": -0.005, "mean_absolute_difference_as_percent_of_the_mean_size": 10.3, "mean_absolute_difference_in_changes_between_members_as_percent_of_their_mean_size": 20.5}, "optB88-vdW against rev-vdW-DF2": {"on_each_member's_sign": {"agree": 8, "disagree": 0}, "on_each_pair's_order": {"agree": 26, "disagree": 0, "too_close_to_tell": 2}, "mean_difference": 0.005, "mean_absolute_difference_as_percent_of_the_mean_size": 3.7, "mean_absolute_difference_in_changes_between_members_as_percent_of_their_mean_size": 7.3}, "RPBE against rev-vdW-DF2": {"on_each_member's_sign": {"agree": 6, "disagree": 2}, "on_each_pair's_order": {"agree": 21, "disagree": 4, "too_close_to_tell": 3}, "mean_difference": -0.035, "mean_absolute_difference_as_percent_of_the_mean_size": 34.5, "mean_absolute_difference_in_changes_between_members_as_percent_of_their_mean_size": 68.0}}}, {"quantity": "the barrier, as the rise from the reactants to the highest of them, the top and the products, in eV", "methods_and_checks": ["Plane-wave PAW DFT. rev-vdW-DF2 made the structures and vibrations, from starts that learned potentials proposed, and r²SCAN+rVV10, optB88-vdW and RPBE are single points on those structures. optB88-vdW is close kin to rev-vdW-DF2, so their agreement shows little, and RPBE has no dispersion, so it binds large fragments too weakly. A star marks what is adsorbed. Each fragment is alone in its cell on a clean face, where a film that grows is crowded and rough. Energies are electronic, with no zero-point energy unless they say so. Against 15 barriers of small molecules on Ru, Rh, Ir and NiAl, derived from measurements (three are those of functionals that match molecular beams, one of them RPBE), the mean absolute error was 0.41 eV (46% of the mean size) in rev-vdW-DF2, 0.50 (55%) in r²SCAN+rVV10, 0.35 (39%) in optB88-vdW and 0.16 (18%) in RPBE. On average rev-vdW-DF2 put the 7 from the gas 0.56 eV (77%) too low, the 5 splittings on the surface 0.29 eV (31%) too low and the 3 recombinations 0.28 eV (22%) too high. In rev-vdW-DF2, 29 differences between them of over 0.2 eV (0.87 on average) were 58% off, and 86% had the right sign. So rev-vdW-DF2 missed our pass mark (0.2 eV and 25%, with differences under 50% off and 85% right in sign). RPBE met it. Trends between faces are barely tested. No measured case had a halogen, a precursor or a large ligand, or was on Mo or a silicide."], "members": [{"member": "Cu(111)", "rev-vdW-DF2": 0.37, "r²SCAN+rVV10": 0.46, "optB88-vdW": 0.34, "RPBE": 0.27}, {"member": "Ir(100)", "rev-vdW-DF2": 0.3, "r²SCAN+rVV10": 0.33, "optB88-vdW": 0.27, "RPBE": 0.35}, {"member": "Ir(111)", "rev-vdW-DF2": 0.67, "r²SCAN+rVV10": 0.71, "optB88-vdW": 0.72, "RPBE": 0.98}, {"member": "Ir(211)", "rev-vdW-DF2": 0.92, "r²SCAN+rVV10": 0.95, "optB88-vdW": 0.89, "RPBE": 1.06}, {"member": "Rh(100)", "rev-vdW-DF2": 0.41, "r²SCAN+rVV10": 0.52, "optB88-vdW": 0.38, "RPBE": 0.38}, {"member": "Rh(111)", "rev-vdW-DF2": 0.26, "r²SCAN+rVV10": 0.31, "optB88-vdW": 0.29, "RPBE": 0.39}, {"member": "Rh(211)", "rev-vdW-DF2": 0.41, "r²SCAN+rVV10": 0.62, "optB88-vdW": 0.33, "RPBE": 0.05}, {"member": "Ru(0001)", "rev-vdW-DF2": 0.25, "r²SCAN+rVV10": 0.35, "optB88-vdW": 0.25, "RPBE": 0.3}], "agreement": {"margin": 0.05, "all methods but RPBE": {"on_each_member's_sign": {"agree": 8, "disagree": 0}, "on_each_pair's_order": {"agree": 20, "disagree": 0, "too_close_to_tell": 8}}, "all methods": {"on_each_member's_sign": {"agree": 7, "disagree": 0, "too_close_to_tell": 1}, "on_each_pair's_order": {"agree": 14, "disagree": 7, "too_close_to_tell": 7}}, "r²SCAN+rVV10 against rev-vdW-DF2": {"on_each_member's_sign": {"agree": 8, "disagree": 0}, "on_each_pair's_order": {"agree": 22, "disagree": 0, "too_close_to_tell": 6}, "mean_difference": 0.0825, "mean_absolute_difference_as_percent_of_the_mean_size": 18.4, "mean_absolute_difference_in_changes_between_members_as_percent_of_their_mean_size": 26.4}, "optB88-vdW against rev-vdW-DF2": {"on_each_member's_sign": {"agree": 8, "disagree": 0}, "on_each_pair's_order": {"agree": 20, "disagree": 0, "too_close_to_tell": 8}, "mean_difference": -0.015, "mean_absolute_difference_as_percent_of_the_mean_size": 7.8, "mean_absolute_difference_in_changes_between_members_as_percent_of_their_mean_size": 18.3}, "RPBE against rev-vdW-DF2": {"on_each_member's_sign": {"agree": 7, "disagree": 0, "too_close_to_tell": 1}, "on_each_pair's_order": {"agree": 14, "disagree": 5, "too_close_to_tell": 9}, "mean_difference": 0.0238, "mean_absolute_difference_as_percent_of_the_mean_size": 32.6, "mean_absolute_difference_in_changes_between_members_as_percent_of_their_mean_size": 89.6}}}]}